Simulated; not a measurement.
{"formula": "EuMgPb2", "space_group": "P4/mmm", "property": "orbital make-up of the electronic states", "method": {"name": "r²SCAN, with Löwdin's projections of the states", "program": "our DFT code", "known_error": "In our tests on 61 crystals, our DFT code and VASP agreed within 0.05 eV on a centre and 1 point on a share nine times in ten, but another choice of orbitals often changes a share by 10 to 60% of itself, and typically moves a centre by 0.1 eV, or by 0.3 for an early metal's d and 0.7 for a metal's p."}, "notes": ["Our DFT code projects the states on free atoms' orbitals, made orthogonal by Löwdin's method, and our own script averages over energy, so counts and shares are approximate.", "A shell's centre is the mean energy of the middle 80% of its filled states, over all its element's atoms, and its marks are the means around their 10% and 90% points. Its count includes its share of the bonds, so a formally empty shell has one too.", "Energies are from the Fermi level, and states are counted down to −12 eV, or −17 for Eu 5d, Pb 6s and Pb 6p. A shell may have gaps between its marks, so its centre is a mean and needn't be a level. Weight in a distant band can pull a mark far out, and the centre too.", "Densities of states are of both spins, and are converged to about 5%, except beside narrow peaks and in dips. Those at the Fermi level are averaged over about 0.1 eV, so beside a steep edge they take in its tail.", "The rest of the states lies in shells that aren't named, such as most elements' outer s, or in no orbital, as between the atoms. Most metals' empty p shells aren't projected on, so their neighbours' counts and shares take in part of that weight.", "The d shell of Eu is wide enough to take in part of the neighbours' states, so its weight in the filled states and at the Fermi level can be too high.", "These states are calculated without spin–orbit coupling, which would split Eu 4f and Pb 6p.", "The remaining notes are on the crystal's structure and ground state.", "r²SCAN puts Eu's filled 4f levels too high, which narrows the gap of a compound of divalent Eu or closes it, and its volume can be 5% too small.", "r²SCAN can choose the wrong magnetic order in a metal."], "values": {"filled_shells": {"Eu 5d": {"electrons_per_atom": 2.0, "centre_eV": -2.64, "lower_mark_eV": -8.6, "upper_mark_eV": -0.4}, "Eu 4f": {"electrons_per_atom": 6.8, "centre_eV": -0.51, "lower_mark_eV": -0.7, "upper_mark_eV": -0.4}, "Pb 6s": {"electrons_per_atom": 1.6, "centre_eV": -8.56, "lower_mark_eV": -9.9, "upper_mark_eV": -4.9}, "Pb 6p": {"electrons_per_atom": 2.8, "centre_eV": -2.12, "lower_mark_eV": -5.0, "upper_mark_eV": -0.6}}, "states_at_the_fermi_level_per_eV_per_atom": 0.49, "mean_states_per_eV_per_atom_in_ranges_from_the_fermi_level": {"−1.5 to 0 eV": 1.64, "−0.3 to 0 eV": 0.65, "0 to 0.3 eV": 0.46, "0 to 1.5 eV": 0.45}, "shares_at_the_fermi_level_percent": {"Pb 6p": 38, "Eu 5d": 25, "Eu 4f": 22, "Pb 6s": 5, "the rest": 10}, "states_at_the_fermi_level_per_eV_per_atom_of_its_element": {"Eu 5d": 0.49, "Eu 4f": 0.43, "Pb 6s": 0.048, "Pb 6p": 0.37}}, "structure": {"cell": {"a": 4.943, "c": 4.58}, "sites": [["Eu", "1a", 0, 0, 0], ["Mg", "1c", 0.5, 0.5, 0], ["Pb", "2e", 0, 0.5, 0.5]], "relaxed_in": "r²SCAN", "starting_structure": "a calculated one from the Alexandria database"}, "ground_state": {"method": "r²SCAN", "program": "our DFT code", "energy_above_hull_meV_per_atom": 33, "magnetic_order": "antiferromagnetic"}, "notes_on_the_results": {"notes": ["Within 1.5 eV of the Fermi level the density of states, per eV and atom and averaged over about 0.1 eV, is highest (7.13) at −0.50 eV. It stays above half of that from −0.62 to −0.43 eV. Within 1.5 eV of the Fermi level it is lowest (0.40) at +0.80 eV.", "The remaining notes are on the crystal's structure and ground state.", "Spin–orbit coupling takes the ground state's density of states at the Fermi level from 0.49 to 0.61 per eV per atom."]}, "run_times": {"this_property": ["Our DFT code, r²SCAN single point with density of states (8 atoms, 200 k-points, 1,400-point k-mesh for the density of states, spin-polarised): 27 s on 16 vCPUs (Intel Xeon)."]}}